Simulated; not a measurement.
{"formula": "TlMnNpCl6", "space_group": "P-31c", "property": "orbital make-up of the electronic states", "method": {"name": "r²SCAN+U (U = 1.7 eV on Mn and 1 eV on Np), with Löwdin's projections of the states", "program": "dft", "known_error": "We haven't tested it with a U on an f shell, and without a U another choice of orbitals often changes a share by 10 to 60% of itself, and typically moves a centre by 0.1 eV, or by 0.3 for an early metal's d and 0.7 for a metal's p."}, "notes": ["The DFT code projects the states on free atoms' orbitals, made orthogonal by Löwdin's method, and our own script averages over energy, so counts and shares are approximate.", "A shell's centre is the mean energy of the middle 80% of its filled states, over all its element's atoms, and its marks are the means around their 10% and 90% points. Its count includes its share of the bonds, so a formally empty shell has one too.", "Energies are from the valence-band top, and states are counted down to −12 eV, or −17 for Tl 6s, Tl 6p, Np 6d and Cl 3p. A shell may have gaps between its marks, so its centre is a mean and needn't be a level. Weight in a distant band can pull a mark far out, and the centre too.", "The U lowers the filled states of the shell that it acts on and raises the empty ones, so these figures depend on its size.", "In reality the 5f states of Np are much changed by spin–orbit coupling and by correlation, which are left out, so their figures are only a rough guide.", "The shares of the highest filled and the lowest empty state are means over any states that are degenerate with them. Those within 0.3 eV can differ, since a flatter band nearby can outweigh that state.", "The rest of the states lies in shells that aren't named, such as most elements' outer s, or in no orbital, as between the atoms. Most metals' empty p shells aren't projected on, so their neighbours' counts and shares take in part of that weight.", "The d shell of Np is wide enough to take in part of the neighbours' states, so its weight in the filled states can be too high.", "These states are calculated without spin–orbit coupling, which would split Tl 6p.", "The remaining notes are on the crystal's structure and ground state.", "The ground state's moments on neptunium are the spins alone, without the orbital moments that spin–orbit coupling brings. The real moments on neptunium, and their order, may be quite different, or they may vanish.", "In our tests on five chlorides and bromides, the gap in r²SCAN with a U was up to 1.5 eV too narrow.", "With spin–orbit coupling a gap in r²SCAN+U is usually too narrow, so it needn't be nearer the real one than the gap without.", "r²SCAN+U can choose the wrong magnetic order, or give one to a crystal that really has none."], "caution": "The crystal's structure or ground state is in some doubt; see the notes after the results.", "structure": {"cell": {"a": 6.977, "c": 13.556}, "sites": [["Tl", "2b", 0, 0, 0], ["Mn", "2c", "1/3", "2/3", 0.25], ["Np", "2d", "2/3", "1/3", 0.25], ["Cl", "12i", 0.0225, 0.3809, 0.141]], "relaxed_in": "r²SCAN+U (U = 1.7 eV on Mn and 1 eV on Np)", "starting_structure": "a calculated one from the Alexandria database"}, "values": {"filled_shells": {"Tl 6s": {"electrons_per_atom": 2.0, "centre_eV": -4.0, "lower_mark_eV": -5.4, "upper_mark_eV": -1.6}, "Tl 6p": {"electrons_per_atom": 0.6, "centre_eV": null, "lower_mark_eV": null, "upper_mark_eV": -2.4}, "Mn 3d": {"electrons_per_atom": 5.2, "centre_eV": -3.66, "lower_mark_eV": -4.7, "upper_mark_eV": -1.5}, "Np 6d": {"electrons_per_atom": 1.6, "centre_eV": null, "lower_mark_eV": null, "upper_mark_eV": -2.5}, "Np 5f": {"electrons_per_atom": 4.2, "centre_eV": -0.19, "lower_mark_eV": -1.8, "upper_mark_eV": 0.0}, "Cl 3p": {"electrons_per_atom": 5.5, "centre_eV": -3.09, "lower_mark_eV": -4.5, "upper_mark_eV": -2.0}}, "shares_within_0.3_eV_of_the_valence_band_top_percent": {"Np 5f": 91, "Cl 3p": 7, "the rest": 1}, "shares_within_0.3_eV_of_the_conduction_band_bottom_percent": {"Np 5f": 94, "Cl 3p": 2, "Mn 3d": 1, "Tl 6p": 1, "the rest": 1}, "shares_of_the_highest_filled_state_percent": {"Np 5f": 85, "Cl 3p": 14, "the rest": 1}, "shares_of_the_lowest_empty_state_percent": {"Np 5f": 94, "Mn 3d": 3, "Np 6d": 1, "Cl 3p": 1, "the rest": 1}}, "ground_state": {"method": "r²SCAN+U", "program": "dft", "energy_above_hull_meV_per_atom": 56, "magnetic_order": "antiferromagnetic", "kind_of_order_is_decided_in_this_method": false}, "notes_on_the_results": {"notes": ["Part of Tl 6p lies far down, among the s bands, which pull its lower mark down to −15.3 eV, and can pull its centre too, which comes out at −5.68 eV, so neither is given as a value.", "Part of Np 6d lies far down, among the s bands, which pull its lower mark down to −15.3 eV, and can pull its centre too, which comes out at −5.68 eV, so neither is given as a value.", "The remaining notes are on the crystal's structure and ground state.", "The magnetic order is undecided, since the lowest states are too close to rank with confidence.", "The electrons with a U may settle in several states, and this is the lowest that a search found in this cell."]}, "run_times": {"this_property": ["r²SCAN+U single point with density of states (18 atoms, 48 k-points, 324-point k-mesh for the density of states, spin-polarised): 2.7 min on 16 vCPUs (Intel Xeon)."]}}